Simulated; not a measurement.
{"material": "amorphous Hf₄₄Y₃₅Ti₂₁ oxide", "nominal_atomic_percent": {"Hf": 15.58, "O": 64.6, "Ti": 7.43, "Y": 12.39}, "how_its_cells_were_made": "The learned potential PET-MAD-S 1.6 cooled 6 melts of about 98 atoms (starting temperature 3900 to 4500 K) at 86 to 99 K/ps, with its pressure corrected to DFT's, to 45% of their starting temperature, and then to 300 K in a few ps. VASP, in r²SCAN+rVV10 without spin, then relaxed each glass's atoms and volume at 0 K. Springs kept the hot anions from pairing. So fast a quench leaves more disorder than a real glass has, and the composition may really crystallise or unmix.", "cell": "Number 5 of 6. One cell's values scatter about the glass's.", "atoms_in_the_cell": {"Hf": 15, "O": 62, "Ti": 7, "Y": 12}, "structure": {"method": "A learned potential's quench, last relaxed in r²SCAN+rVV10 by our DFT code.", "cubic_cell_side_angstrom": 10.58, "positions_angstrom": {"Hf": [[9.23, 2.33, 10.11], [8.45, 2.0, 5.72], [0.79, 0.61, 8.08], [6.9, 0.25, 7.82], [9.21, 5.41, 6.37], [5.76, 3.45, 0.94], [1.13, 0.5, 1.17], [3.27, 4.08, 5.95], [1.99, 9.08, 3.81], [7.63, 6.15, 10.57], [0.08, 5.68, 0.3], [5.63, 6.19, 5.85], [5.93, 8.96, 0.5], [2.43, 3.37, 1.91], [3.6, 0.37, 5.99]], "O": [[5.36, 9.86, 9.08], [2.79, 0.94, 7.75], [2.34, 9.51, 1.86], [5.32, 10.24, 6.65], [9.27, 7.33, 9.89], [7.95, 10.51, 6.03], [8.81, 3.55, 6.96], [6.42, 8.05, 6.77], [4.46, 5.1, 4.45], [7.65, 2.73, 1.02], [1.77, 10.49, 5.39], [8.27, 9.44, 8.41], [10.11, 5.48, 4.49], [2.0, 10.18, 10.02], [6.22, 9.64, 2.47], [9.2, 7.5, 6.7], [7.73, 5.77, 8.05], [3.39, 8.7, 6.5], [3.12, 4.22, 8.0], [6.64, 7.65, 9.56], [5.35, 4.24, 6.5], [2.04, 4.12, 3.93], [6.36, 4.71, 2.47], [4.66, 0.03, 0.87], [9.16, 4.43, 10.07], [6.7, 7.21, 1.48], [10.25, 9.51, 1.06], [8.4, 8.77, 3.96], [0.48, 9.29, 7.65], [4.61, 2.39, 2.31], [5.73, 7.39, 4.17], [1.91, 1.58, 2.76], [1.4, 3.28, 6.42], [6.05, 4.99, 10.11], [0.35, 2.59, 8.89], [3.73, 2.21, 5.22], [3.84, 4.66, 1.13], [9.53, 1.69, 3.94], [2.34, 5.91, 5.86], [7.48, 5.83, 5.34], [0.28, 5.57, 7.6], [8.99, 5.83, 1.65], [10.08, 0.41, 9.64], [6.28, 1.04, 3.87], [3.08, 7.88, 8.99], [1.62, 5.01, 9.79], [0.25, 10.0, 3.47], [0.9, 7.84, 5.07], [0.63, 4.31, 1.69], [5.29, 2.6, 9.7], [4.67, 6.56, 7.65], [2.47, 7.04, 3.22], [9.98, 1.69, 1.34], [4.2, 7.71, 0.72], [7.86, 3.42, 4.4], [3.99, 10.06, 4.03], [10.24, 1.1, 6.47], [2.26, 2.1, 0.34], [1.28, 7.31, 0.46], [6.61, 1.98, 6.65], [7.77, 1.72, 8.93], [7.82, 9.86, 0.44]], "Ti": [[4.62, 8.45, 7.8], [4.93, 0.44, 2.69], [2.53, 8.51, 0.24], [7.83, 7.64, 7.94], [1.41, 5.96, 4.31], [1.22, 4.05, 8.16], [9.28, 9.28, 10.13]], "Y": [[4.64, 6.34, 2.54], [3.8, 5.67, 9.59], [7.91, 6.72, 3.36], [1.56, 7.49, 7.27], [1.01, 1.9, 4.7], [9.91, 9.42, 5.63], [6.38, 9.44, 4.76], [6.71, 3.66, 8.16], [9.07, 3.55, 2.58], [3.82, 1.07, 9.72], [5.76, 3.2, 4.29], [8.81, 10.46, 2.5]]}}, "density": {"method": "The volume that VASP's r²SCAN+rVV10 gave after the learned potential's quench.", "known_error": "It was 4% from the measured density (root mean square) in 45 oxide glasses and dense films.", "g_per_cm3": 7.11}, "thermal_conductivity": {"method": "Calculated by the harmonic theory of Allen and Feldman, in r²SCAN+rVV10 without spin, by our plane-wave PAW DFT code. That relaxed the cell's atoms again at its volume, to 0.003 eV/Å, and found its force constants by perturbation theory, at 500 eV and Γ. They were interpolated to 4×4×4 wavevectors, with the long-ranged forces of the Born charges. A mode's diffusivity sums its couplings to the others by the heat flux, and we gave that sum's delta function a Gaussian's standard deviation of 1.2 meV, which is four spacings of the lower half of the modes. The modes have Bose–Einstein statistics, and the structure is frozen at every temperature. Anharmonicity, the long free paths of sound waves, any electrons' heat and a film's interfaces are left out.", "known_error": "It usually reads low, and it failed its check on films. For about 55 bulk oxide glasses at room temperature, it gave a median 0.8 of the measured value, and 0.65 to 1.1 for eight in ten. About a quarter of those were measured as diffusivities, which we multiplied by our own heat capacities. For 19 oxide and nitride films the median was 0.8 too, but that range was 0.5 to 1.6, and it predicted the changes between one laboratory's films no better than assuming none. In–Zn and In–Ga–Zn oxides read 0.45 to 0.75, and no oxide of Hf or Zr could be checked. Other temperatures are nearly unchecked, and the cold values can be much lower still, as Si₃N₄'s was at 100 K.", "at_300_k_w_per_m_k": 0.901, "along_x_y_and_z_at_300_k_w_per_m_k": [0.898, 0.898, 0.909], "by_temperature_w_per_m_k": {"100 K": 0.44, "150 K": 0.612, "200 K": 0.741, "250 K": 0.835, "300 K": 0.901, "400 K": 0.984, "500 K": 1.03, "600 K": 1.06}}, "dielectric_response": {"method": "Perturbation theory in r²SCAN+rVV10 by our DFT code, on a shifted 2×2×2 mesh, with the ions' part from the harmonic modes at Γ. One soft mode can dominate that part in a cell.", "known_error": "These weren't themselves checked against measurements. In 356 oxide cells both constants were a median 2% above those of a method in VASP, whose static constant erred by about 25% against measured oxides. That one was 1.6 to 1.8 times too high for five of nine films with much La or Zr, and only 0.4 to 0.6 of the four highest measured constants, those of Nb₂O₅, SrTa₂O₆, LaLuO₃ and a bismuth borate.", "electronic_dielectric_constant": 4.5, "static_dielectric_constant": 21.8, "mean_born_charges_e": {"Hf": 5.02, "O": -2.5, "Ti": 4.64, "Y": 3.95}}, "run_times": ["r²SCAN+rVV10 relaxation, perturbation theory with a field and Allen–Feldman sums in our DFT code (96 atoms): 612 s on 16 vCPUs (AMD EPYC)."]}